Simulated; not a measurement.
{"material": "amorphous P₀.₇Ga₀.₃O₁.₈₉N₀.₂₁ on 4H-SiC", "family": "amorphous insulators on GaN and silicon carbide", "design": {"channel": "4H-SiC", "host": "P", "guest": "Ga", "share": 0.3, "nitrogen": 0.1}, "what": "one cell of amorphous P₀.₇Ga₀.₃O₁.₈₉N₀.₂₁", "formula": "Ga11N7O71P26", "method": "Quenched from the melt with the learned potential PET-MAD, which also gave the vibrations, and relaxed with its cell in r²SCAN (our DFT code). The gap with vibrations is from one snapshot, so its difference from the gap at rest is noisy. A gap is at Γ. It passes over one filled level for every 20 anions, and up to as many empty ones that are spread over fewer than ten atoms. The optical permittivity is from r²SCAN in VASP.", "check_against_measurements": {"summary": "Barriers for holes were compared with 18 photoemission values from three groups, mostly of simple oxides on GaN. A change of insulator within one group's values was 0.63 eV off, against 1.03 eV for predicting no change, but among the metal oxides alone it was hardly better than predicting no change. Barriers for electrons failed the same check (1.6 eV off, no better than no change), and oxynitrides, the interface's own dipole and the other properties are unchecked.", "properties": {"barrier for holes": {"bar": "missed, with an error in a change of 0.63 eV, where 0.5 was allowed and predicting no change gives 1.03", "least_change_taken_as_resolved": "0.65 eV"}}, "failed": {"barrier for electrons": "an error in a change of 1.63 eV, against a bar of 0.50 and 1.60 for predicting no change"}}, "known_limit": "Against 12 measured cases on GaN and SiC, ten of this method's conduction edges were within about 0.8 eV, as often high as low. MgO's was about 3 eV too low, and that of an oxide of Al and Ti 1.5 eV too high. So a change in the barrier for electrons between insulators was no better than predicting none.", "caveats": ["By our own rule, a cell is partly crystallised if its cations' strongest Bragg peak is over half a perfect crystal's. Glassy ones have 0.15 to 0.4 of it, and some lie between.", "The hybrid's gaps of these glasses can miss those of real films by about 2 eV either way. Silica's is 9.9 eV against a measured 8.9 (Afanas'ev and Stesmans, 2000), and MgO's barriers on GaN are 2.3 eV for holes and 0.1 for electrons, against a measured 1.2 and 2.8 (Supardan and colleagues, 2019)."], "quench_ps": 14.1, "partly_crystallised": false, "density_g_cm3": 2.502, "optical_permittivity_zz": 2.216, "gap_ev": {"r2scan": 4.127, "hse06": 5.289, "dielectric_dependent_pbe0": 8.171, "dielectric_dependent_pbe0_with_vibrations": 7.823}, "cations": {"Ga": {"anions_around": 4.545, "median_bond_angstrom": 1.894}, "P": {"anions_around": 4.0, "median_bond_angstrom": 1.555}}, "largest_force_left_ev_angstrom": 0.598, "structure_from_learned_potential": {"lattice_angstrom": [[12.339, 0.0, 0.0], [0.0, 12.339, 0.0], [0.0, 0.0, 12.339]], "sites_fractional": [["Ga", 0.0293, 0.9618, 0.9239], ["O", 0.4671, 0.4759, 0.6306], ["O", 0.134, 0.8918, 0.325], ["O", 0.0811, 0.6975, 0.7577], ["O", 0.1931, 0.8098, 0.8942], ["O", 0.493, 0.5784, 0.4547], ["Ga", 0.6932, 0.1359, 0.1964], ["Ga", 0.3629, 0.2543, 0.1695], ["O", 0.7865, 0.4733, 0.1621], ["P", 0.4953, 0.0757, 0.0972], ["O", 0.4731, 0.1614, 0.1914], ["O", 0.2557, 0.1848, 0.092], ["P", 0.8542, 0.7779, 0.9065], ["O", 0.4433, 0.5428, 0.9768], ["O", 0.3766, 0.3762, 0.0856], ["O", 0.0102, 0.4405, 0.8225], ["O", 0.5685, 0.9731, 0.9063], ["O", 0.4018, 0.011, 0.0657], ["O", 0.1187, 0.0327, 0.6223], ["O", 0.6386, 0.5985, 0.6441], ["P", 0.0889, 0.9795, 0.2609], ["Ga", 0.941, 0.2408, 0.6073], ["O", 0.9144, 0.3233, 0.0966], ["O", 0.1279, 0.5362, 0.6237], ["Ga", 0.0675, 0.499, 0.9474], ["P", 0.6092, 0.2552, 0.9949], ["O", 0.826, 0.5962, 0.3668], ["N", 0.612, 0.0281, 0.1281], ["O", 0.8684, 0.2992, 0.7612], ["O", 0.8914, 0.148, 0.3614], ["O", 0.6068, 0.4185, 0.7586], ["O", 0.7994, 0.9013, 0.1304], ["O", 0.5568, 0.3735, 0.9916], ["O", 0.2663, 0.3463, 0.7188], ["P", 0.2982, 0.8298, 0.8065], ["P", 0.3966, 0.5293, 0.5247], ["O", 0.2943, 0.7276, 0.7358], ["O", 0.9728, 0.9523, 0.2172], ["O", 0.0824, 0.4224, 0.4578], ["P", 0.9384, 0.636, 0.3991], ["P", 0.5252, 0.8571, 0.9001], ["O", 0.6059, 0.8033, 0.8059], ["P", 0.2455, 0.0132, 0.6525], ["O", 0.207, 0.2622, 0.8694], ["N", 0.4044, 0.8352, 0.8719], ["O", 0.3099, 0.0161, 0.5541], ["P", 0.804, 0.2384, 0.3953], ["Ga", 0.1018, 0.469, 0.319], ["O", 0.0797, 0.0956, 0.3186], ["O", 0.0165, 0.0296, 0.7967], ["Ga", 0.6702, 0.9162, 0.0325], ["P", 0.5789, 0.5039, 0.6783], ["P", 0.1958, 0.235, 0.7404], ["P", 0.9972, 0.1045, 0.4177], ["O", 0.0625, 0.3506, 0.2348], ["P", 0.7225, 0.8611, 0.7905], ["N", 0.3484, 0.4268, 0.4684], ["O", 0.4437, 0.4733, 0.2868], ["P", 0.1597, 0.1132, 0.0763], ["P", 0.0412, 0.4852, 0.5559], ["P", 0.4401, 0.427, 0.9928], ["O", 0.9412, 0.0168, 0.0287], ["P", 0.3373, 0.4237, 0.3415], ["O", 0.2159, 0.4738, 0.883], ["O", 0.3887, 0.3644, 0.8831], ["O", 0.8361, 0.0991, 0.1722], ["O", 0.0986, 0.6423, 0.9546], ["O", 0.1445, 0.0598, 0.9688], ["O", 0.9642, 0.5807, 0.5135], ["N", 0.9883, 0.8163, 0.906], ["N", 0.2532, 0.9343, 0.7482], ["O", 0.9781, 0.989, 0.4505], ["O", 0.2447, 0.4935, 0.2941], ["O", 0.5653, 0.806, 0.0079], ["O", 0.1075, 0.3742, 0.0363], ["O", 0.1423, 0.7631, 0.5287], ["P", 0.8804, 0.9914, 0.1322], ["O", 0.7856, 0.4171, 0.9698], ["O", 0.0229, 0.5944, 0.3168], ["P", 0.8551, 0.441, 0.0662], ["O", 0.975, 0.8953, 0.6412], ["O", 0.8052, 0.2429, 0.5177], ["O", 0.3271, 0.6148, 0.5688], ["O", 0.9223, 0.095, 0.6374], ["O", 0.727, 0.9397, 0.7029], ["O", 0.9386, 0.7568, 0.4167], ["O", 0.8397, 0.6836, 0.9764], ["O", 0.0582, 0.1888, 0.109], ["O", 0.8123, 0.7614, 0.7816], ["O", 0.5708, 0.6376, 0.2711], ["O", 0.3242, 0.307, 0.3015], ["O", 0.6712, 0.2484, 0.8887], ["O", 0.9514, 0.5135, 0.0487], ["Ga", 0.0291, 0.8468, 0.5039], ["P", 0.0898, 0.7355, 0.8735], ["O", 0.8186, 0.4867, 0.7613], ["O", 0.2663, 0.139, 0.7137], ["O", 0.5152, 0.1728, 0.9965], ["N", 0.9624, 0.4021, 0.62], ["P", 0.0022, 0.0098, 0.6764], ["O", 0.8415, 0.3474, 0.3475], ["P", 0.2697, 0.3741, 0.8458], ["Ga", 0.1873, 0.6824, 0.6397], ["P", 0.919, 0.416, 0.7439], ["Ga", 0.7688, 0.4727, 0.3086], ["N", 0.774, 0.8866, 0.9149], ["O", 0.0362, 0.1946, 0.489], ["O", 0.6764, 0.2529, 0.0978], ["O", 0.0839, 0.2398, 0.7019], ["Ga", 0.7417, 0.3698, 0.833], ["O", 0.6307, 0.4601, 0.361], ["O", 0.7024, 0.1979, 0.3363], ["P", 0.5414, 0.545, 0.3367], ["P", 0.0396, 0.316, 0.1191], ["O", 0.1596, 0.0166, 0.1608]]}, "structure_after_r2scan": {"lattice_angstrom": [[11.947, 0.617, -0.339], [0.617, 11.992, -0.28], [-0.339, -0.28, 13.05]], "sites_fractional": [["Ga", 0.0749, 0.9591, 0.8978], ["O", 0.4824, 0.4549, 0.6295], ["O", 0.2193, 0.867, 0.2549], ["O", 0.1218, 0.6494, 0.7622], ["O", 0.2396, 0.7513, 0.8973], ["O", 0.4872, 0.5646, 0.4716], ["Ga", 0.7196, 0.1199, 0.179], ["Ga", 0.3653, 0.2573, 0.1742], ["O", 0.734, 0.4961, 0.1611], ["P", 0.5094, 0.073, 0.0872], ["O", 0.4864, 0.1555, 0.1841], ["O", 0.2495, 0.2125, 0.0899], ["P", 0.8926, 0.7814, 0.8684], ["O", 0.4051, 0.5485, 0.9945], ["O", 0.3798, 0.387, 0.111], ["O", 0.9766, 0.4775, 0.8226], ["O", 0.579, 0.972, 0.9039], ["O", 0.4137, 0.013, 0.0512], ["O", 0.1123, 0.0268, 0.6576], ["O", 0.5154, 0.6266, 0.7505], ["P", 0.1397, 0.9617, 0.2323], ["Ga", 0.9682, 0.249, 0.5697], ["O", 0.8861, 0.3514, 0.0987], ["O", 0.1149, 0.5221, 0.6033], ["Ga", 0.9862, 0.5431, 0.9543], ["P", 0.6142, 0.258, 0.0047], ["O", 0.7816, 0.5971, 0.3789], ["N", 0.6349, 0.0151, 0.1126], ["O", 0.8668, 0.3086, 0.7976], ["O", 0.9345, 0.1512, 0.3286], ["O", 0.5677, 0.4154, 0.8002], ["O", 0.8442, 0.8764, 0.1037], ["O", 0.5511, 0.3814, 0.0112], ["O", 0.3471, 0.2792, 0.7322], ["P", 0.306, 0.818, 0.8161], ["P", 0.403, 0.5047, 0.5364], ["O", 0.2943, 0.7581, 0.7122], ["O", 0.0162, 0.9342, 0.2022], ["O", 0.0265, 0.3978, 0.4661], ["P", 0.8928, 0.6351, 0.4214], ["P", 0.549, 0.8522, 0.8854], ["O", 0.628, 0.8121, 0.787], ["P", 0.2273, 0.0184, 0.7259], ["O", 0.1951, 0.3632, 0.8094], ["N", 0.4252, 0.8284, 0.861], ["O", 0.3256, 0.009, 0.6645], ["P", 0.8276, 0.2366, 0.3625], ["Ga", 0.0646, 0.4531, 0.3418], ["O", 0.124, 0.0554, 0.324], ["O", 0.9775, 0.0308, 0.801], ["Ga", 0.7016, 0.9061, 0.016], ["P", 0.5032, 0.5084, 0.7414], ["P", 0.2148, 0.2551, 0.728], ["P", 0.0246, 0.0788, 0.3984], ["O", 0.0563, 0.374, 0.2182], ["P", 0.736, 0.8778, 0.7791], ["N", 0.3657, 0.398, 0.4762], ["O", 0.405, 0.4859, 0.3064], ["P", 0.1596, 0.135, 0.0691], ["P", 0.0095, 0.4767, 0.5647], ["P", 0.4239, 0.4314, 0.0167], ["O", 0.9922, 0.9789, 0.0195], ["P", 0.3229, 0.4126, 0.3612], ["O", 0.362, 0.4899, 0.7782], ["O", 0.3699, 0.3492, 0.922], ["O", 0.8654, 0.0804, 0.1431], ["O", 0.1153, 0.6148, 0.9505], ["O", 0.1492, 0.085, 0.9637], ["O", 0.9191, 0.5776, 0.53], ["N", 0.0259, 0.8072, 0.8782], ["N", 0.2152, 0.9346, 0.816], ["O", 0.9855, 0.9694, 0.425], ["O", 0.2091, 0.482, 0.3471], ["O", 0.6083, 0.7899, 0.9787], ["O", 0.064, 0.4017, 0.0237], ["O", 0.1134, 0.7549, 0.5405], ["P", 0.9232, 0.9665, 0.1099], ["O", 0.7539, 0.4554, 0.9709], ["O", 0.9856, 0.5913, 0.349], ["P", 0.8128, 0.4709, 0.0743], ["O", 0.9419, 0.9276, 0.6291], ["O", 0.8346, 0.2459, 0.4778], ["O", 0.3176, 0.5929, 0.5752], ["O", 0.9252, 0.1393, 0.6465], ["O", 0.7244, 0.9711, 0.7114], ["O", 0.8867, 0.76, 0.4435], ["O", 0.8847, 0.6707, 0.9148], ["O", 0.0459, 0.2105, 0.0961], ["O", 0.8393, 0.7783, 0.7516], ["O", 0.5414, 0.6361, 0.3005], ["O", 0.3216, 0.3, 0.3022], ["O", 0.6767, 0.2507, 0.9071], ["O", 0.9008, 0.5532, 0.0744], ["Ga", 0.9922, 0.8456, 0.5148], ["P", 0.1245, 0.701, 0.8698], ["O", 0.7735, 0.4839, 0.7492], ["O", 0.2101, 0.1463, 0.7855], ["O", 0.5223, 0.1757, 0.0011], ["N", 0.9459, 0.3971, 0.637], ["P", 0.9821, 0.03, 0.6855], ["O", 0.8404, 0.3495, 0.3155], ["P", 0.3255, 0.3821, 0.8142], ["Ga", 0.1898, 0.6712, 0.6359], ["P", 0.8916, 0.4201, 0.7528], ["Ga", 0.7371, 0.4776, 0.2994], ["N", 0.8001, 0.8861, 0.8983], ["O", 0.0632, 0.1562, 0.4829], ["O", 0.6871, 0.2497, 0.103], ["O", 0.1478, 0.2666, 0.6314], ["Ga", 0.7243, 0.3761, 0.845], ["O", 0.6092, 0.4396, 0.3526], ["O", 0.7283, 0.1814, 0.3127], ["P", 0.5151, 0.5389, 0.3528], ["P", 0.0185, 0.3426, 0.1086], ["O", 0.1771, 0.04, 0.1486]]}, "run_times": ["r²SCAN and HSE06 on the channel's crystal in our DFT code (8 atoms): 8 s on 16 vCPUs (Intel Xeon).", "melt, quench and vibrations of the glass with PET-MAD, 6 runs (115 atoms): 1,122 to 2,436 s each on 4 vCPUs (AMD EPYC, Intel Xeon).", "r²SCAN relaxation of the glass in our DFT code, 6 runs (115 atoms): 440 to 986 s each on 16 vCPUs (Intel Xeon).", "levels of the glass in our DFT code, once with HSE06 and twice with dielectric-dependent PBE0, 6 runs (115 atoms): 444 to 763 s each on 16 vCPUs (Intel Xeon).", "melt and quench of the insulator on the channel with PET-MAD, 10 runs (285 atoms): 775 to 1,311 s each on 16 vCPUs (AMD EPYC, Intel Xeon).", "r²SCAN relaxation of the stack in our DFT code, 10 runs (381 atoms): 299 to 1,140 s each on 16 vCPUs (Intel Xeon)."]}